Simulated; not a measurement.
{"formula": "Ba5Bi2", "space_group": "C2/c", "property": "band gap and magnetic moments under pressure", "method": {"name": "r²SCAN+rVV10, from cells of slightly less and more volume with the shape and atoms relaxed, at 0 K", "program": "dft", "known_error": "In our tests of r²SCAN on nine mostly stiff crystals without moments, the gap's dE/d ln V was on average 1.0 eV from the measured one and its dE/dP 7 meV per GPa, though a soft crystal's error per GPa can be many times that, and those tests say nothing of a magnet's slopes."}, "notes": ["The slopes leave out spin–orbit coupling, which can change them.", "The remaining notes are on the crystal's structure and ground state.", "Without spin–orbit coupling, the gap in r²SCAN+rVV10 of a compound of Pb, Bi or Po can be far wider than the real one, as it is in PbTe and Bi₂Te₃.", "r²SCAN+rVV10 can choose the wrong magnetic order, or give one to a crystal that really has none."], "caution": "Some of these results are doubtful; see the notes after them.", "structure": {"cell": {"a": 18.917, "b": 7.81, "c": 9.388, "beta": 97.6}, "sites": [["Ba", "4e", 0, 0.1076, 0.25], ["Ba", "8f", 0.0887, 0.385, 0.925], ["Ba", "8f", 0.2222, 0.0838, 0.3194], ["Bi", "8f", 0.1067, 0.1863, 0.5861]], "relaxed_in": "r²SCAN+rVV10", "starting_structure": "a calculated one from the Alexandria database"}, "values": {"gap_slope_with_pressure_meV_per_GPa": -53.2, "gap_slope_with_log_volume_eV": 0.95, "least_direct_gap_slope_with_log_volume_eV": 1.04, "log_moment_slope_with_log_volume": 0.12, "hydrostatic_bulk_modulus_GPa": 17.8}, "ground_state": {"method": "r²SCAN+rVV10", "program": "dft", "energy_above_hull_meV_per_atom": 27, "band_gap_eV": 0.14, "band_gap_with_spin_orbit_eV": 0.12, "magnetic_order": "ferrimagnetic", "kind_of_order_is_decided_in_this_method": false}, "notes_on_the_results": {"notes": ["With 1% less and more volume (steps of 0.01 in ln V), and the shape and atoms relaxed, in the same magnetic order, the pressure changes by +0.18 and −0.17 GPa, which is a bulk modulus of 17.8 GPa. Each 1% of volume changes a by 0.38%, b by 0.51% and c by 0.12%, and the angles too.", "The r²SCAN+rVV10 gap changes by −10 meV when squeezed and by +9 meV when stretched, so dE/d ln V is 0.95 eV and dE/dP is −53.2 meV per GPa.", "The least direct gap changes by −10 meV when squeezed and by +10 meV when stretched, so its dE/d ln V is 1.04 eV and its dE/dP is −58.2 meV per GPa.", "The integral of the spin density's size, which is 0.37 μB per atom, changes by −0.14% when squeezed and by +0.11% when stretched, so d ln m/d ln V is 0.12.", "A slope of under 1 eV in the volume is within the method's error, so even its sign is unsure.", "The remaining notes are on the crystal's structure and ground state.", "The magnetic order is undecided, since a rougher run with opposed spins, which are slight within the atomic spheres, ended near or below parallel spins and wasn't followed up.", "In its magnetic order, a distortion shifts atoms by up to 0.04 Å, which is averaged out in the structure that is given."]}, "run_times": {"this_property": ["r²SCAN+rVV10 relaxation in a fixed cell, 7 runs (14 atoms, 60 k-points, spin-polarised): from 59 s (1 step) to 3.4 min (4 steps) on 16 vCPUs (Intel Xeon), summing to 15 min.", "r²SCAN+rVV10 single point with band energies, 3 runs (14 atoms, 60 k-points, bands at 82 k-points, spin-polarised): 77 to 98 s each on 16 vCPUs (Intel Xeon), summing to 4.4 min.", "Together these used 5.2 vCPU-hours."]}}